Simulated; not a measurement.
{"formula": "LaScNi4Ga2", "space_group": "P-6m2", "property": "optical response and colour of a metal", "method": {"name": "r²SCAN", "program": "dft", "known_error": "In our tests on 21 metals, its reflectance near 633 nm missed the measured one by 4 percentage points in the median, but by 19 to 28 in copper, TiN and AuAl₂, and in an earlier test by 38 in VN."}, "notes": ["The spectrum is that of independent particles, without local fields or spin–orbit coupling. The free electrons' damping isn't calculated, but taken as 0.1 eV. The transitions between bands are smeared by 0.1 eV, and their lifetimes, which would smooth peaks and dips, are left out.", "A reflectance is a flat surface's at normal incidence, and the colour is that of its mirror reflection in daylight. They and ε are means over polarisations. The film is free-standing and has that mean ε, and the sunlight is AM1.5G. The sphere is far smaller than the wavelength, and a value for a range is a mean over photon energy. The dip is the lowest clear local minimum from 390 to 750 nm, and its place is only rough.", "r²SCAN misplaces the f levels of La, so the transitions from or to them are unreliable.", "The lowest plasmon is taken as the first energy at which ε₁ rises through zero with an ε₂ under 2, or under 5 if that zero is sharp. The strongest peak of energy loss can lie far higher. Over 8 eV ε₁ often grazes zero, so the plasmon can be many eV wide, and another zero could have counted. Its energy hasn't been tested against measurement."], "structure": {"cell": {"a": 4.117, "c": 8.799}, "sites": [["La", "1a", 0, 0, 0], ["Sc", "1d", "1/3", "2/3", 0.5], ["Ni", "2g", 0, 0, 0.3379], ["Ni", "2h", "1/3", "2/3", 0.214], ["Ga", "2i", "2/3", "1/3", 0.278]], "relaxed_in": "r²SCAN", "starting_structure": "a calculated one from the Open Quantum Materials Database"}, "values": {"unscreened_plasma_energy_of_free_electrons_eV": 4.31, "least_unscreened_plasma_energy_over_polarisations_eV": 2.75, "polarisation_of_plasmon_and_onset": "across c", "lowest_plasmon_eV": 13.43, "interband_onset_eV": null, "reflectance_percent": {"450 nm": 49, "550 nm": 53, "633 nm": 49, "650 nm": 49}, "permittivity_at_633_nm": {"ε1": 0.55, "ε2": 16}, "dip_in_reflectance": {"wavelength_nm": 650, "reflectance_percent": 49}, "interband_ε2": {"0.5 eV": 84, "0.75 eV": 35, "1 eV": 26, "1.25 eV": 21, "1.5 eV": 18, "2 eV": 16, "3 eV": 11, "5 eV": 7.1}, "colour_CIELAB": {"L*": 77, "a*": -2, "b*": 3, "C*": 4}, "sunlight_absorbed_by_an_opaque_piece_percent": 40, "daylight_through_a_10_nm_film_percent": 28, "width_of_hyperbolic_range_eV": 0.0, "absorption_of_a_small_sphere_in_water_um2_per_um3": {"400 to 700 nm": 19, "700 to 1350 nm": 6.3}, "mean_interband_ε2_from_800_to_2500_nm": 31}, "ground_state": {"method": "r²SCAN", "program": "dft", "energy_above_hull_meV_per_atom": 42, "magnetic_order": "none"}, "notes_on_the_results": {"notes": ["The free electrons' plasma energy is 4.31 eV (4.9 across c and 2.8 along c). The plasmon is given for light polarised across c, where the crystal conducts best. That polarisation's ε₁ first rises through zero at 7.70 eV, but with an ε₂ of 4.0 that is too damped to count as a plasmon. With such a loss a zero counts only if its width is under a fifth of its energy, and this one's width is 2.50 eV. The lowest zero that is sharp, or has little loss, is the plasmon at 13.43 eV.", "For light polarised across c, the ε₂ of the transitions between bands is already over 1 at 0.3 eV, the lowest energy that is looked at, so no onset is given. A clear window, in which it stays under 1 just above the plasmon, is looked for only where the plasmon lies under 5 eV.", "At 633 nm, by axis, ε is −1.1 + 15i across c and 3.9 + 17i along c. Depending on the polarisation, it reflects 50% across c and 48% along c, a contrast of 3 points by the unrounded values.", "The absorption of a small sphere of it in water has no strong, clear peak between 0.5 and 5 eV, but rises to 69 μm² per μm³ by 5 eV. The sphere's plasmon needs ε₁ near −3.5 and a small ε₂.", "From 2.63 eV to 3.67 eV, ε₁ is negative for one polarisation and positive for another, and that is the widest of several such stretches. But to count as hyperbolic it has to be larger in size than ε₂ in both, and no such range is 0.05 eV wide. Within that stretch it comes nearest at 2.89 eV, where ε is −2.1 + 9.9i across c and 2.5 + 11i along c."]}, "run_times": {"this_property": ["r²SCAN single point with independent-particle optics (8 atoms, 605 k-points, 138 bands, k·p interpolation between the k-points): 87 s on 4 vCPUs (AMD EPYC)."]}}